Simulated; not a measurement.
{"conductor": "CoSi2 (fluorite)", "boundary": "Σ9 (221)[1-10] symmetric tilt boundary", "disorientation_deg": 38.9, "series": ["The resistance of grain boundaries in CoSi2 (fluorite): symmetric tilt about [1-10]", "The resistance of grain boundaries in CoSi2 (fluorite): the misorientation of the (114) twin, on other planes through [1-10]", "The resistance of the Σ9 (221)[1-10] symmetric tilt boundary in cubic conductors"], "method": "Landauer transmission at zero bias between two semi-infinite perfect crystals, from plane-wave PAW DFT in our DFT code, in r²SCAN, PBEsol and LAK (the meta-GGA of Lebeda, Aschebrock and Kümmel), all on one structure. The junction's potential comes from a slab of 166 atoms, with about 15 Å or more of each crystal, k-points that span 38 Å or more, a Gaussian smearing of 0.1 eV and no search for lower electronic states. The program then solved that slab again with Fermi–Dirac occupations at 300 K, on k-points that it chose for an error of 1% in the resistance (90 inequivalent ones in r²SCAN, where the table of runs counts the first run's). Each crystal's potential comes from a bulk run of its own. The plane waves fade out smoothly around 510 eV in r²SCAN, 390 eV in PBEsol and 570 eV in LAK. The conductance per area, G, is averaged over the electrons' energies at 300 K, with the atoms at rest, and is summed over 327 inequivalent k-points in r²SCAN, which the program refined. With G₁ and G₂ the perfect crystals' ballistic conductances, the specific resistance is 1/G − (1/G₁ + 1/G₂)/2, a formula that takes the arriving electrons' directions to be randomised. 1 fΩ m² is 10⁻¹⁵ Ω m².", "structure_found_by": "The clean boundary is flat, ordered and at 0 K. 718 trials on interatomic potentials, ranked by the learned potential PET-MAD, proposed its forms, at the crystal's own composition. r²SCAN relaxed the best in a periodic bicrystal, whose boundaries are about 12 Å apart, and this is the lowest that ended soundly, or the simplest that ties with it. It was then set between two perfect crystals at r²SCAN's lattice, which were held at the offset of that bicrystal's grains, and r²SCAN relaxed the 19 Å between them again, in a slab with about 7 Å or more of each.", "tests": "On 15 ordered grain boundaries in 11 conductors, 25 Å of each crystal in the slab changed the resistance by at most 0.5%. Relaxing a region about 10 Å thicker around each of those boundaries changed its resistance by at most 2%. As a second code, SIESTA with TBtrans repeated 200 of our smaller ordered boundaries in PBEsol, on the same structures and by the same formula. Of those, 95 had a guest, and 183 were drawn at random. It gave no result on 2 more. Our DFT code's whole resistance differed from SIESTA's by a median 1.3%, and by at most 20%.", "lab_check": "We found no usable measurement of the resistance of a boundary or fault in such a compound. On elemental metals' clean boundaries this method missed its lab check, as in earlier studies, since real polycrystals resisted up to several times as much.", "results": {"r²SCAN": {"specific_resistance_fOhm_m2": 1.97, "conductance_per_fOhm_m2": 0.3122, "perfect_crystal's_ballistic_conductance_per_fOhm_m2": 0.813, "percent_of_channels_reflected": 61.6, "program's_estimate_of_the_k_sum's_error_in_the_conductance_percent": 0.7}, "PBEsol": {"specific_resistance_fOhm_m2": 1.88, "conductance_per_fOhm_m2": 0.3223, "perfect_crystal's_ballistic_conductance_per_fOhm_m2": 0.82, "percent_of_channels_reflected": 60.7, "program's_estimate_of_the_k_sum's_error_in_the_conductance_percent": 0.8}, "LAK": {"specific_resistance_fOhm_m2": 2.05, "conductance_per_fOhm_m2": 0.3038, "perfect_crystal's_ballistic_conductance_per_fOhm_m2": 0.807, "percent_of_channels_reflected": 62.3, "program's_estimate_of_the_k_sum's_error_in_the_conductance_percent": 0.8}}, "range_across_methods_as_percent_of_their_mean": 8.6, "resistivity_that_one_such_boundary_across_a_line_every_10_nm_would_add_uOhm_cm": {"r²SCAN": 19.7, "PBEsol": 18.8, "LAK": 20.5}, "copper_calculated_likewise": {"boundary": "Σ5 (210)[001] symmetric tilt boundary", "specific_resistance_fOhm_m2": {"r²SCAN": 0.142, "PBEsol": 0.14, "LAK": 0.146}, "this_boundary's_over_that": {"r²SCAN": 14, "PBEsol": 13, "LAK": 14}}, "the_boundary": {"about": "In r²SCAN, for the clean boundary in the periodic bicrystal. A bond joins unlike atoms within 2.88 Å. An atom is disturbed if its neighbours lie, as a root mean square, over a tenth of the shortest bond from their places in either grain.", "lattice_constants_A": [5.316, 5.316, 5.316], "energy_J_m2": 0.974, "excess_volume_A3_per_A2": 0.09, "repeat's_area_A2": 42.4, "the_boundary's_plane_is": "a glide plane", "disturbed_atoms_per_nm2": 51.9, "net_bonds_missing_per_nm2": 9.4, "shortest_distances_A": {"bicrystal": {"Co–Co": 2.78, "Co–Si": 2.17, "Si–Si": 2.36}, "bulk": {"Co–Co": 3.76, "Co–Si": 2.3, "Si–Si": 2.66}}}, "its_electrons": {"method": "r²SCAN", "percent_reflected_at_0.15_eV_below_the_Fermi_level_at_it_and_0.15_eV_above": [61, 62, 62], "least_and_most_Bader_charge_e": {"between_the_crystals": {"Co": [-1.3, -0.79], "Si": [0.36, 0.74]}, "in_the_lower_crystal": {"Co": -1.16, "Si": 0.57}}}, "structure": {"repeat_in_the_plane_A": [[3.7587, 0.0, 0.0], [0.0, 11.276, 0.0]], "lower_crystal": {"fills_the_heights_below_A": 2.923, "vectors_A": [[-3.7587, 0.0, 0.0], [0.0, -11.276, 0.0], [1.8793, 3.1322, 0.8859]], "atoms_A": [["Co", 0.94, 1.879, -0.4], ["Si", 0.94, 1.253, 1.815], ["Si", 0.94, 0.0, 6.245]]}, "atoms_between_A": [["Co", 0.94, 3.136, 3.144], ["Si", 2.819, 1.885, 3.577], ["Si", 0.94, 7.514, 3.594], ["Co", 2.819, 6.264, 4.029], ["Si", 0.94, 5.013, 4.485], ["Si", 2.819, 10.654, 4.478], ["Co", 0.94, 9.398, 4.908], ["Si", 2.819, 8.139, 5.37], ["Si", 0.94, 2.524, 5.364], ["Co", 2.819, 1.273, 5.792], ["Si", 0.94, 0.011, 6.224], ["Si", 2.819, 5.642, 6.241], ["Co", 0.94, 4.397, 6.717], ["Si", 0.94, 8.759, 7.114], ["Si", 2.819, 3.13, 7.142], ["Co", 2.819, 7.503, 7.594], ["Si", 2.819, 0.641, 8.0], ["Si", 0.94, 6.256, 8.075], ["Co", 0.94, 10.649, 8.418], ["Si", 2.819, 9.415, 8.877], ["Si", 0.94, 3.772, 8.906], ["Co", 2.819, 2.509, 9.382], ["Si", 0.94, 1.26, 9.745], ["Si", 2.819, 6.934, 9.766], ["Co", 0.94, 5.638, 10.378], ["Si", 2.819, 4.38, 10.494], ["Si", 0.94, 10.053, 10.614], ["Co", 2.819, 8.818, 11.138], ["Si", 0.94, 7.67, 11.414], ["Si", 2.819, 1.984, 11.674], ["Co", 0.94, 0.651, 11.89], ["Si", 2.819, 10.755, 12.245], ["Si", 2.819, 5.117, 12.734], ["Co", 0.94, 6.289, 13.089], ["Si", 2.819, 7.622, 13.305], ["Si", 0.94, 2.032, 13.565], ["Co", 2.819, 3.18, 13.842], ["Si", 0.94, 4.415, 14.365], ["Si", 2.819, 10.018, 14.485], ["Co", 0.94, 0.0, 14.601], ["Si", 2.819, 1.296, 15.214], ["Si", 0.94, 6.898, 15.234], ["Co", 2.819, 8.147, 15.597], ["Si", 0.94, 9.41, 16.074], ["Si", 2.819, 3.777, 16.102], ["Co", 0.94, 5.011, 16.561], ["Si", 0.94, 0.618, 16.904], ["Si", 2.819, 6.279, 16.98], ["Co", 2.819, 1.865, 17.386], ["Si", 2.819, 8.768, 17.838], ["Si", 0.94, 3.121, 17.866], ["Co", 0.94, 10.035, 18.263], ["Si", 2.819, 0.004, 18.738], ["Si", 0.94, 5.649, 18.755], ["Co", 2.819, 6.911, 19.187], ["Si", 0.94, 8.162, 19.616], ["Si", 2.819, 2.501, 19.61], ["Co", 0.94, 3.76, 20.072], ["Si", 2.819, 5.016, 20.502], ["Si", 0.94, 10.651, 20.494], ["Co", 2.819, 0.626, 20.95], ["Si", 0.94, 1.876, 21.386], ["Si", 2.819, 7.523, 21.403], ["Co", 0.94, 8.774, 21.835]], "upper_crystal": {"fills_the_heights_above_A": 22.057, "vectors_A": [[3.7587, 0.0, 0.0], [0.0, 11.276, 0.0], [-1.8793, -3.1322, 0.8859]], "atoms_A": [["Co", 2.819, 9.397, 12.09], ["Si", 2.819, 10.023, 14.305], ["Si", 2.819, 11.276, 18.735]]}}, "run_times": ["r²SCAN relaxation between two leads, in our DFT code (112 atoms): 14 s on one H200.", "r²SCAN transmission in our DFT code (166 atoms): 181 s on one H200.", "PBEsol transmission in our DFT code (166 atoms): 113 s on one H200.", "LAK transmission in our DFT code (166 atoms): 187 s on one H200."]}